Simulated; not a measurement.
{"formula": "KSmSeS", "space_group": "R3m", "property": "refractive index and optical absorption", "method": {"name": "r²SCAN+rVV10 by independent particles, moved to HSE06's gap, without excitons, local fields, phonons or spin–orbit coupling", "program": "our DFT code", "known_error": "We have no test with 4f electrons held in the core, and in our tests on 54 other crystals with direct gaps over 1.2 eV, it missed the refractive index measured below the gap by 3% on average."}, "notes": ["The 4f electrons of Sm are held in the core, so every transition from or to them is missing, and the real crystal can absorb light below these onsets.", "The onsets share the error of HSE06's gap. In our tests on six semiconductors with 4f electrons in the core, HSE06's gap was narrower than the measured one, mostly an edge of absorption, by 0.35 eV on average and by up to 0.6.", "Coordinates of k are in the reciprocal axes of the conventional cell.", "The remaining notes are on the crystal's structure and ground state.", "Sm is calculated as trivalent, with its 4f electrons held in the core, so their moment and levels are left out. Its PAW file is pslibrary's, regenerated with an added f projector that was set by agreement with VASP.", "Sm's empty 4f level may really lie below the conduction band, and narrow the gap.", "The gap in r²SCAN+rVV10 is usually too narrow, unless a real 4f level lies inside it."], "structure": {"cell": {"a": 4.18, "c": 22.276}, "sites": [["K", "3a", 0, 0, 0], ["Sm", "3a", 0, 0, 0.4946], ["Se", "3a", 0, 0, 0.2351], ["S", "3a", 0, 0, 0.7618]], "relaxed_in": "r²SCAN+rVV10", "starting_structure": "a calculated one from the Alexandria database"}, "values": {"refractive_index_at_long_wavelengths": 2.23, "electronic_permittivity": 4.99, "refractive_index_at_589_nm": 2.37, "refractive_index_at_589_nm_by_polarisation": {"across c": 2.42, "along c": 2.25}, "birefringence_at_long_wavelengths": 0.125, "birefringence_at_589_nm": 0.169, "abbe_number": 12, "onset_of_direct_absorption_at_1_per_μm_eV": 3.48, "onset_above_band_gap_eV": 0.67, "onset_of_direct_absorption_at_10_per_μm_eV": 3.61, "direct_absorption_at_589_nm_per_μm": 0, "efficiency_of_an_ideal_solar_cell_0.5_μm_thick_by_direct_absorption_percent": 1.1}, "ground_state": {"method": "r²SCAN+rVV10", "program": "our DFT code", "energy_above_hull_meV_per_atom": 5, "magnetic_order_without_4f_moments": "none"}, "notes_on_the_results": {"notes": ["Every transition is moved up by 0.58 eV, which makes the least direct gap 3.48 eV, as in HSE06. The band gap in HSE06 is 2.80 eV, and without phonons nothing is absorbed between the two.", "The transition across r²SCAN+rVV10's least direct gap, at the zone-boundary point k = (0, 0.5, 1), is allowed: its Kane energy 2|p|²/m is 1.99 eV, as a mean over polarisations (3.0 across c and 0.00 along c). Another strong transition lies only 0.15 eV higher, and isn't counted.", "Some polarisation reaches 1 per μm at 3.48 eV, and at 3.59 eV all of them do, a spread of 0.11 eV. By axis, it is first reached at 3.48 eV across c and 3.59 eV along c.", "Up to 10 eV, the mean ε₂, smoothed by 0.1 eV, has peaks of 7.9 at 4.1 eV, 8.1 at 6.9 eV and 7.7 at 7.8 eV.", "Sunlight (AM1.5G) offers 3.1 mA/cm² above the band gap of 2.80 eV, of which a film 500 nm thick on a mirror, with no reflection at its front, absorbs 0.5 by direct transitions. With only the radiative loss of a perfect absorber with that gap, a film's efficiency would be 1.1%. With so indirect a gap a real film also absorbs with a phonon's help, as silicon does, and could be far more efficient."]}, "run_times": {"this_property": ["Our DFT code, HSE06 single point with band energies (4 atoms, 100 k-points, bands at 2 k-points): 15 s on 16 vCPUs (AMD EPYC).", "Our DFT code, r²SCAN+rVV10 single point with independent-particle optics (4 atoms, 196 k-points, 47 bands, k·p interpolation between the k-points): 36 s on 4 vCPUs (Intel Xeon).", "Our DFT code, r²SCAN+rVV10 single point with independent-particle optics (4 atoms, 196 k-points, 1 k-point for the optics, 15 empty bands): 32 s on 4 vCPUs (Intel Xeon).", "Together these used 8.5 vCPU-minutes."]}}